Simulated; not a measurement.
{"formula": "LiBiMnF6", "space_group": "P-31c", "property": "refractive index and optical absorption", "method": {"name": "r²SCAN+U by independent particles, moved to HSE06's gap, without excitons, local fields, phonons or spin–orbit coupling", "program": "dft", "known_error": "We have no test on magnets, and in our tests on 54 other crystals with direct gaps over 1.2 eV, it missed the refractive index measured below the gap by 3% on average."}, "notes": ["In a magnet one shift for all transitions is crude, and those within an ion's own shell, which colour many such crystals, are missing. If p, d or f levels of Bi form a band edge, spin–orbit coupling mixes them, which can brighten a weak or forbidden transition, though not one that parity forbids.", "Spin–orbit coupling, which is left out, narrows the band gap by an estimated 0.96 eV, and may move the onsets by as much.", "The onsets share the error of HSE06's gap. In our tests on 44 magnetic insulators of 3d metals, HSE06 missed the measured gap, mostly an edge of absorption, by 0.7 eV on average, and was usually too wide.", "The remaining notes are on the crystal's structure and ground state.", "In our tests on five chlorides and bromides, the gap in r²SCAN with a U was up to 1.5 eV too narrow. We have tested no fluoride, whose gap may be several eV too narrow.", "With spin–orbit coupling a gap in r²SCAN+U is usually too narrow, so it needn't be nearer the real one than the gap without.", "r²SCAN+U can choose the wrong magnetic order, or give one to a crystal that really has none."], "caution": "The crystal's structure or ground state is in some doubt; see the notes after the results.", "values": {"refractive_index_at_long_wavelengths": 1.63, "electronic_permittivity": 2.65, "refractive_index_at_589_nm": 1.65, "refractive_index_at_589_nm_by_polarisation": {"across c": 1.65, "along c": 1.66}, "birefringence_at_long_wavelengths": 0.007, "birefringence_at_589_nm": 0.008, "abbe_number": 39, "onset_of_direct_absorption_at_1_per_μm_eV": 5.08, "onset_above_band_gap_eV": 0.21, "onset_of_direct_absorption_at_10_per_μm_eV": 5.38, "direct_absorption_at_589_nm_per_μm": 0, "efficiency_of_an_ideal_solar_cell_0.5_μm_thick_by_direct_absorption_percent": 0.0}, "structure": {"cell": {"a": 5.292, "c": 9.973}, "sites": [["Li", "2c", "1/3", "2/3", 0.25], ["Bi", "2b", 0, 0, 0], ["Mn", "2d", "2/3", "1/3", 0.25], ["F", "12i", 0.011, 0.3532, 0.1358]], "relaxed_in": "r²SCAN+U (U = 1.7 eV on Mn)", "starting_structure": "a calculated one from the Alexandria database"}, "ground_state": {"method": "r²SCAN+U", "program": "dft", "energy_above_hull_meV_per_atom": 33, "magnetic_order": "antiferromagnetic", "kind_of_order_is_decided_in_this_method": false}, "notes_on_the_results": {"notes": ["Every transition is moved up by 0.98 eV, which makes the least direct gap 5.07 eV, as in HSE06. The band gap in HSE06 is 4.87 eV, and without phonons nothing is absorbed between the two.", "The transition across r²SCAN+U's least direct gap, at Γ, is forbidden or nearly so: its Kane energy 2|p|²/m is under 0.01 eV. The first transition at that point whose mean Kane energy is 1 eV or more lies 1.55 eV higher.", "Up to 12 eV, the mean ε₂, smoothed by 0.1 eV, has peaks of 1.4 at 6.0 eV, 3.2 at 8.0 eV and 3.2 at 10.1 eV.", "The remaining notes are on the crystal's structure and ground state.", "The magnetic order is undecided, since the lowest states are too close to rank with confidence.", "The gap depends on the order: in r²SCAN+U and on the same k-points, another state, with a net moment of 5.0 μB per formula unit, has a gap that is 0.25 eV narrower."]}, "run_times": {"this_property": ["HSE06 single point with band energies (18 atoms, 32 k-points, bands at 1 k-point, spin-polarised): 65 s on 16 vCPUs (Intel Xeon).", "r²SCAN+U single point with independent-particle optics (18 atoms, 196 k-points, 138 bands, k·p interpolation between the k-points, spin-polarised): 46 s on 16 vCPUs (AMD EPYC).", "r²SCAN+U single point with independent-particle optics (18 atoms, 196 k-points, 1 k-point for the optics, 41 empty bands, spin-polarised): 37 s on 16 vCPUs (Intel Xeon).", "Together these used 39 vCPU-minutes."]}}